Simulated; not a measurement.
{"formula": "La4Ni3O10", "space_group": "I4/mmm", "property": "vacancy", "of": {"defect": "La vacancy", "charge": 0}, "method": {"name": "r²SCAN+U (U = 2.4 eV on Ni) supercell, relaxed in a fixed cell", "program": "dft"}, "notes": ["An element's sites are numbered in the order in which the structure lists them.", "The remaining notes are on the crystal's structure and ground state.", "A measured crystal that otherwise matches it is reported with a distortion to a lower symmetry, which the calculated one lacks.", "A real form can lie above another if it is made at high pressure or temperature. DFT can also misrank two forms, as r²SCAN puts rutile above anatase, and hcp Co above bcc.", "r²SCAN+U can choose the wrong magnetic order, or give one to a crystal that really has none."], "caution": "The crystal's structure or ground state is in some doubt; see the notes after the results.", "values": {"formation_energy_with_its_atom_put_in_its_element_eV": null, "element_as": null, "change_of_net_moment_muB": null}, "structure": {"cell": {"a": 3.846, "c": 27.94}, "sites": [["La", "4e", 0, 0, 0.3017], ["La", "4e", 0, 0, 0.433], ["Ni", "2a", 0, 0, 0], ["Ni", "4e", 0, 0, 0.1397], ["O", "4c", 0, 0.5, 0], ["O", "4e", 0, 0, 0.0682], ["O", "4e", 0, 0, 0.2165], ["O", "8g", 0, 0.5, 0.1392]], "relaxed_in": "r²SCAN+U (U = 2.4 eV on Ni)", "starting_structure": "a calculated one from the Materials Project"}, "ground_state": {"method": "r²SCAN+U", "program": "dft", "energy_above_hull_meV_per_atom": 12, "magnetic_order": "ferromagnetic", "kind_of_order_is_decided_in_this_method": false}, "notes_on_the_results": {"notes": ["Its energy isn't settled. The crystal itself has a lower form, into which the defect lets it relax. With the atom put back, the supercell of 85 atoms relaxes to 3 meV per atom under the crystal, or 0.22 eV in all. There O has moved furthest, by 0.34 Å, and to within 0.1 Å the space group is P1. In a metal, so small a gain may come from the sampling of k-points. In a supercell of 85 atoms that repeats every 8.6 Å, the calculation gave 9.49 eV for the vacancy on La1, against double hcp La (space group P6_3/mmc). The vacancy is set against the supercell relaxed without it, which lies 0.22 eV under the undistorted crystal. The cell's net moment changed by −3.00 μB. A lone vacancy's energy in this crystal may be very different, so nothing here counts as a value. A learned potential (PET-OMat) finds the crystal itself ready to distort, as DFT does, so DFT started from the undistorted crystal. Other minima weren't looked for, and one may be lower.", "The remaining notes are on the crystal's structure and ground state.", "The crystal lies 12 meV per atom above another structure of this formula, a measured one (COD 1521522) in space group Cmce.", "The magnetic order is undecided, since the lowest states are too close to rank with confidence.", "The Ni ions lie on a symmetry axis and, by a rough count from the net moment, may have their d level partly filled, and no run started from a Jahn–Teller distortion that alternates from ion to ion. So r²SCAN+U could have missed a gap that needs such a distortion, or an order of the orbitals or charges.", "The crystal comes out as a metal with its U, which suits insulators: a U favours moments, and an order of charges or orbitals that would open a gap can be missed."]}, "run_times": {"this_property": ["The learned potential PET-OMat, relaxations of a supercell with a vacancy (84 atoms, 2 defect positions): 65 s on 16 vCPUs (Intel Xeon).", "r²SCAN+U relaxation in a fixed cell, 3 runs (18 k-points, spin-polarised): from 5.7 min (85 atoms, 5 steps) to 8.7 min (84 atoms, 12 steps) on 16 vCPUs (AMD EPYC), summing to 20 min.", "r²SCAN+U single point (17 atoms, 800 k-points, spin-polarised): 2.3 min on 16 vCPUs (AMD EPYC).", "r²SCAN+U single point (17 atoms, 90 k-points, spin-polarised): 47 s on 4 vCPUs (Intel Xeon).", "r²SCAN+U single point, 2 runs (160 k-points, spin-polarised): 21 min (85 atoms) and 26 min (84 atoms) on 32 vCPUs (Intel Xeon).", "Together these used 32 vCPU-hours.", "Its runs, timed or not, include those on the perfect crystal, but not any shared ones behind its element's energy."]}}